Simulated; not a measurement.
{"property": "how strain changes a point defect's energies", "host": "orthorhombic NiSi", "formula": "NiSi", "defect": "Ru on a site of Ni", "symbol": "Ru_Ni", "method": "Plane-wave PAW DFT, in a supercell of 96 sites with 4×4×4 k-points, Methfessel–Paxton smearing of 0.2 eV and the defect's own symmetry, at 0 K and without vibrations, dispersion or spin–orbit coupling. It started on that site and was rattled and relaxed, and no other site was searched. PBEsol relaxed the atoms to 0.005 eV/Å without strain, and to 0.01 at each strain of the series. r²SCAN and RPBE each moved the atoms again, without strain. Each method has its own lattice and elastic constants, and its cutoff's middle is 390 eV in PBEsol, 570 eV in r²SCAN and 390 eV in RPBE. Each relaxed cell was searched for lower electronic states of that symmetry. A strained one starts from the unstrained structure and magnetic order, so another form may come lower under strain. Dipoles come from the stress less the perfect supercell's, averaged over the defect's own symmetry.", "known_error": "On about 4×4×4 k-points the main method (PBEsol, or RPBE in Fe, Co and Ni) missed 63 measured volumes of solutes and vacancies in elemental metals by just over 25% of their mean size on average, with every clear sign right, which narrowly fails a mark that was set beforehand. It was worst in iron and for both vacancies that were checked, whose contractions came out about twice the measured ones. No compound was checked. The series' departures from straight lines depend on the k-mesh, and are unsure.", "definitions": "Strain and stress are positive in tension. The conventional cell's a lies along x and its b in the plane of x and y, and tensors are listed as xx, yy, zz, yz, xz and xy. The elastic dipole is minus the formation energy's slope in the strain, with the atoms' chemical potentials fixed. The relaxation volume is that energy's slope in the pressure, where 1 Å³ is 6.24 meV/GPa. It's the crystal's change of volume at a fixed number of sites. An atom's listed neighbours are only its nearest, and may leave out bonds that are over about a tenth longer. Under biaxial strain the crystal is a film on the named plane with a free face, and under uniaxial stress a bar along the named direction with free sides, both by linear elasticity.", "notes": ["In this host the slopes under biaxial strain or uniaxial stress depend on the k-mesh, and are rough. In four repeats on a finer k-mesh in this host, a slope under biaxial strain or uniaxial stress moved by 12 to 43% of its record's largest."], "host_crystal": {"space_group": "Pnma", "a_b_c_Å": {"PBEsol": [5.099, 3.359, 5.511], "r²SCAN": [5.111, 3.345, 5.568], "RPBE": [5.213, 3.378, 5.667]}, "volume_per_atom_Å3": {"PBEsol": 11.8, "r²SCAN": 11.9, "RPBE": 12.48}, "bulk_modulus_GPa": {"PBEsol": 182, "r²SCAN": 179, "RPBE": 156}, "elastic_constants_in_PBEsol_GPa": {"C11": 294, "C12": 178, "C13": 100, "C22": 244, "C23": 165, "C33": 246, "C44": 119, "C55": 142, "C66": 141}}, "structure_in_PBEsol": {"point_group_within_0.04_Å": "m", "in_words": "One Ru has 6 Si at 2.31 to 2.40 Å, and lies on a site of Ni, which in the perfect crystal has 6 neighbours at a mean 2.33 Å.", "nearest_atoms_Å": ["Ru 0.00 0.00 0.00", "Si -1.71 0.00 -1.55", "Si -0.96 -1.70 1.29", "Si -0.96 1.70 1.29", "Si 0.86 0.00 2.24", "Si 1.61 1.69 -0.57", "Si 1.61 -1.69 -0.57"]}, "Bader_charges_and_volumes_in_PBEsol": "Ru -1.08 e and 16.6 Å³; the perfect host's Ni -0.57 e and 12.2 Å³; the perfect host's Si +0.57 e and 11.4 Å³", "elastic_dipole_eV": {"PBEsol": [5.1, 3.5, 7.6, 0.0, 0.0, 0.0], "r²SCAN": [5.1, 3.3, 8.1, 0.0, 0.1, 0.0], "RPBE": [4.1, 2.2, 6.9, 0.0, 0.1, 0.0]}, "relaxation_volume_Å3": {"PBEsol": 5.4, "r²SCAN": 5.4, "RPBE": 5.0}, "slopes_of_the_formation_energy": {"meV_per_%_of_biaxial_strain": {"(0 0 1)": {"PBEsol": -4, "r²SCAN": -5, "RPBE": 6}}, "meV_per_%_of_strain_under_uniaxial_stress": {"[1 0 0]": {"PBEsol": -33, "r²SCAN": -33, "RPBE": -32}}}, "agreement_of_the_methods": "Each of the defect's volumes and slopes has 3 methods. Of the 2 that aren't close to zero, they agree on every sign, and their range is a median 5% of the largest size.", "series_in_PBEsol": {"hydrostatic_pressure": {"volume_change_%": [-1.5, 0.0, 1.5], "pressure_GPa": [2.82, 0.0, -2.63], "defect": {"change_in_formation_energy_meV": [94, 0, -89], "mean_distance_from_Ru_to_its_6_nearest_Si_Å": [2.358, 2.367, 2.375]}}, "biaxial_strain_on_(0 0 1)": {"strain_%": [-2.0, -1.0, 0.0, 1.0, 2.0], "stress_GPa": [-6.68, -3.2, 0.0, 2.91, 5.59], "volume_change_per_unit_strain": 0.92, "defect": {"change_in_formation_energy_meV": [1, 1, 0, -8, -20], "mean_distance_from_Ru_to_its_6_nearest_Si_Å": [2.354, 2.36, 2.367, 2.374, 2.382]}}, "uniaxial_stress_along_[1 0 0]": {"strain_%": [-1.0, 0.0, 1.0], "stress_GPa": [-1.74, 0.0, 1.46], "volume_change_per_unit_strain": 0.32, "defect": {"change_in_formation_energy_meV": [34, 0, -34], "mean_distance_from_Ru_to_its_6_nearest_Si_Å": [2.365, 2.367, 2.369]}}}, "run_times": ["PBEsol relaxation, in the DFT code (96 atoms): 26 s on 32 vCPUs (AMD EPYC).", "PBEsol relaxation and search for lower states of the perfect supercell, in the DFT code (96 atoms): 40 s on 32 vCPUs (AMD EPYC).", "PBEsol relaxation and search for lower states, in the DFT code (96 atoms): 232 s on 32 vCPUs (AMD EPYC).", "PBEsol relaxations and searches for lower states under strain of the perfect supercell, in the DFT code, 3 runs (96 atoms): 86 to 167 s each on 32 vCPUs (AMD EPYC).", "PBEsol relaxations and searches for lower states under strain, in the DFT code, 3 runs (96 atoms): 311 to 926 s each on 32 vCPUs (AMD EPYC, Intel Xeon).", "r²SCAN relaxation and search for lower states of the perfect supercell, in the DFT code (96 atoms): 93 s on 32 vCPUs (AMD EPYC).", "r²SCAN relaxation and search for lower states, in the DFT code (96 atoms): 563 s on 32 vCPUs (AMD EPYC).", "RPBE relaxation and search for lower states of the perfect supercell, in the DFT code (96 atoms): 44 s on 32 vCPUs (AMD EPYC).", "RPBE relaxation and search for lower states, in the DFT code (96 atoms): 278 s on 32 vCPUs (AMD EPYC)."]}